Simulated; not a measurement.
{"formula": "SnGeO4", "space_group": "Cmmm", "property": "Seebeck coefficient against doping and temperature", "of": {"carriers": "electrons"}, "method": {"name": "Boltzmann equation at a constant relaxation time, on HSE06's bands with spin–orbit coupling, as our own script fitted them to its levels and r²SCAN's", "program": "The DFT code and BoltzTraP2 26.3.1"}, "notes": ["BoltzTraP2 interpolated the bands from 163 k-points that symmetry leaves distinct, and misses further points near the edges by about 1 meV.", "Each mass is that of one parabolic band with as many electrons and the same conductivity or Seebeck coefficient.", "The values without an axis are for grains of all orientations side by side.", "While one sign of carrier conducts, the coefficient depends on how the relaxation time changes with energy, and not on its length. The second set of values has scattering in proportion to the density of states, which in doped crystals missed measurements by more, nearly always falling short, and sometimes had the wrong sign.", "The highest power factor is sought among the dopings of 10¹⁷ to 10²¹ per cm³ that give the coefficient the carriers' own sign, and leave the Fermi level within 0.5 eV of the gap.", "Doping only moves the Fermi level in the static crystal's bands, which is crude at 10²¹ per cm³. Phonon drag and polarons are left out, and whether the crystal can be so doped or so heated isn't calculated.", "The remaining notes are on the crystal's structure and ground state.", "The gap of an oxide of Zn, Cd, In or tetravalent Sn in r²SCAN is often half the real one."], "caution": "Some of these results are doubtful; see the notes after them.", "values": {"net_doping_per_cm3": [1e+18, 1e+19, 1e+20, 1e+21], "seebeck_coefficient_microvolt_per_K": {"300 K": [-310, -134, -35, null], "600 K": [-400, -210, -68, null], "900 K": [-454, -260, -98, null]}, "seebeck_coefficient_with_scattering_by_density_of_states_microvolt_per_K": {"300 K": [-262, -98, -19, null], "600 K": [-351, -166, -40, null], "900 K": [-403, -212, -61, null]}, "seebeck_coefficient_by_axis_microvolt_per_K": {"a": {"300 K": [-310, -134, -35, null], "600 K": [-400, -210, -68, null], "900 K": [-454, -260, -98, null]}, "b": {"300 K": [-310, -133, -34, null], "600 K": [-400, -210, -68, null], "900 K": [-453, -259, -98, null]}, "c": {"300 K": [-311, -134, -35, null], "600 K": [-401, -210, -68, null], "900 K": [-454, -260, -98, null]}}, "conductivity_over_relaxation_time_1e18_per_ohm_m_s": {"300 K": [0.12, 1.1, 10, null], "600 K": [0.11, 1.1, 10, null], "900 K": [0.11, 1.1, 10, null]}, "conductivity_over_relaxation_time_by_axis_1e18_per_ohm_m_s": {"a": {"300 K": [0.11, 1.1, 10, null], "600 K": [0.11, 1.1, 10, null], "900 K": [0.11, 1.1, 9.9, null]}, "b": {"300 K": [0.1, 0.99, 8.9, null], "600 K": [0.097, 0.96, 8.8, null], "900 K": [0.094, 0.93, 8.7, null]}, "c": {"300 K": [0.13, 1.3, 12, null], "600 K": [0.13, 1.3, 12, null], "900 K": [0.13, 1.3, 12, null]}}, "fermi_level_above_the_conduction_band_bottom_eV": {"300 K": [-0.02, 0.06, 0.31, null], "600 K": [-0.11, 0.03, 0.3, null], "900 K": [-0.21, -0.02, 0.29, null]}, "conductivity_mass_in_electron_masses": {"300 K": [0.24, 0.25, 0.27, null], "600 K": [0.25, 0.25, 0.27, null], "900 K": [0.26, 0.26, 0.28, null]}, "seebeck_mass_in_electron_masses": {"300 K": [0.24, 0.24, 0.25, null], "600 K": [0.24, 0.24, 0.25, null], "900 K": [0.24, 0.25, 0.25, null]}, "highest_power_factor_over_relaxation_time_1e10_W_per_m_K2_s": {"300 K": 2.0, "600 K": 5.7, "900 K": 10}, "doping_at_that_power_factor_per_cm3": {"300 K": 1e+19, "600 K": 3e+19, "900 K": 5e+19}, "seebeck_coefficient_at_that_power_factor_microvolt_per_K": {"300 K": -131, "600 K": -133, "900 K": -137}, "gap_of_these_bands_eV": 2.97}, "structure": {"cell": {"a": 6.428, "b": 6.545, "c": 3.043}, "sites": [["Sn", "2a", 0, 0, 0], ["Ge", "2c", 0.5, 0, 0.5], ["O", "4h", 0.2084, 0, 0.5], ["O", "4i", 0, 0.3166, 0]], "relaxed_in": "r²SCAN", "starting_structure": "a calculated one from the Open Quantum Materials Database"}, "ground_state": {"method": "r²SCAN", "program": "dft", "energy_above_hull_meV_per_atom": 51, "magnetic_order": "none"}, "notes_on_the_results": {"notes": ["The bands are r²SCAN's, corrected by a fit to HSE06's own levels at 72 k-points. Near the edges the fit misses a point that is left out of it by about 2 meV, on average.", "The bands have a gap of 2.97 eV, against a gap of 1.84 eV in r²SCAN with spin–orbit coupling.", "Within 0.3 eV of their bottom, the conduction bands have minima at Γ (one valley).", "A null Seebeck coefficient at one doping is where the Fermi level would lie over 0.5 eV beyond the gap, which wasn't calculated."], "on_the_method": {"known_error": "In our only tests with gaps over 1 eV in r²SCAN, on three oxides and TiCoSb, whose gaps reach 2.2 eV, it fell short of all 14 measured coefficients, typically by a third."}}, "run_times": {"this_property": ["r²SCAN+SOC single point with band energies (6 atoms, 128 k-points, bands at 105 k-points): 7 s on 16 vCPUs (AMD EPYC).", "r²SCAN+SOC single point with band energies, 4 runs (6 atoms, 128 k-points): from 7 s (bands at 4 k-points) to 13 s (bands at 49 k-points) on 4 vCPUs (AMD EPYC), summing to 41 s.", "Gaussian-process model of a hybrid's correction to the bands, 3 runs: 1 to 2 s each on 4 vCPUs (AMD EPYC), summing to 5 s.", "HSE06+SOC single point with band energies, 2 runs (6 atoms, 90 k-points, light settings): 24 s (bands at 20 k-points) and 34 s (bands at 28 k-points) on 16 vCPUs (AMD EPYC).", "BoltzTraP2, band interpolation and Boltzmann transport (6 atoms, 4 bands, 163 irreducible k-points): 8 s on 4 vCPUs (AMD EPYC).", "BoltzTraP2, band interpolation and search for valleys (6 atoms, 4 bands, 163 irreducible k-points): 4 s on 4 vCPUs (AMD EPYC).", "Together these used 21 vCPU-minutes."]}}